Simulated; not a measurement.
{"formula": "Li8N2Te", "space_group": "I4_1md", "property": "point defect", "of": {"defect": "Te on N's site"}, "method": {"name": "DD-RSH-CAM supercell at one k-point, with the atoms held where r²SCAN left them after a search in PBEsol, and corrected for its size", "program": "VASP 6.6.1, with our DFT code for the band gap and the permittivities, and pydefect 0.10.1 for the correction"}, "notes": ["Charges from +1 to −1 were calculated, in a supercell of 88 atoms whose images lie 10.1 Å apart. There, at one mean-value k-point, away from Γ, VASP relaxed ten defect structures with PBEsol, and then, with r²SCAN, the best at each charge that the defect held. A relaxation stops, often at its first step in the second functional, once it is predicted to gain under 4 meV more in the first or 8 meV in the second, and that gain is counted. One that runs out of steps may have up to 50 meV left. The size correction (after Kumagai and Oba) uses a static permittivity of 14.9 to 15.2 by axis.", "Only the nearest neighbours are listed, so longer bonds may be left out.", "A shallow level's depth isn't the hybrid's own, since the model takes its mass and permittivity from the study in r²SCAN.", "The remaining notes are on the crystal's structure and ground state.", "The gap in r²SCAN is typically 20 to 30% too narrow, by our tests."], "caution": "Some of these results are doubtful; see the notes after them.", "values": {"host_band_gap_eV": 3.98, "stable_charges": [1, 0], "further_charges_may_be_stable": true, "transition_levels": [{"charges": "+1/0", "above_valence_band_eV": 3.95, "below_conduction_band_eV": 0.03, "kind": "shallow donor"}]}, "structure": {"cell": {"a": 7.167, "c": 10.191}, "sites": [["Li", "4a", 0, 0, 0], ["Li", "4a", 0, 0, 0.4178], ["Li", "8b", 0, 0.1542, 0.1845], ["Li", "16c", 0.1861, 0.2456, 0.5476], ["N", "8b", 0, 0.269, 0.3759], ["Te", "4a", 0, 0, 0.7296]], "relaxed_in": "r²SCAN", "starting_structure": "a calculated one from the Materials Project"}, "ground_state": {"method": "r²SCAN", "program": "our DFT code", "energy_above_hull_meV_per_atom": 0, "magnetic_order": "none"}, "notes_on_the_results": {"notes": ["VASP then ran DD-RSH-CAM on two of the defect's structures and on the perfect cell, with the atoms held. Those are the states that were stable in r²SCAN or might become so, and the hybrid hasn't tested any other charge. The valence-band top is the perfect cell's highest level, moved by r²SCAN's step from its k-point to the true top, and the gap of 4.0 eV is DD-RSH-CAM's by our DFT code. These values leave out spin–orbit coupling, which narrows the ground state's gap by 0.04 eV. DD-RSH-CAM's share of exact exchange falls from 100% at short range to 18% at long range, which is the inverse of the crystal's electronic permittivity, and is half way between at 0.4 Å.", "As the Fermi level rises through the gap, the defect's charge goes from +1 to 0. (+1/0) is shallow: no deeper state of its electron was found, and a hydrogen-like model with a calculated band mass of 0.5 free-electron masses binds it by roughly 0.03 eV. No negative state was found to be stable in the gap.", "Counting from the valence-band top, the study from r²SCAN's energies, in HSE06's gap of 3.4 eV, has (+1/0) shallow, about 0.03 eV from the conduction-band bottom by a hydrogen-like model.", "At a charge of +1, it has 10 Li at 2.43 to 2.78 Å, where N had 9 Li at 1.97 to 2.21 Å, and 4 Li atoms have moved 0.6 to 0.8 Å off their sites.", "In DD-RSH-CAM some of the charge is in a band at a charge of 0, so that state is left out.", "At a charge of −1 the extra electrons spread widely from each of the search's usual starting structures that settled in PBEsol, whose conduction band lies too low. So four distorted starting structures were relaxed again at a k-point where that band lies 0.31 eV higher. None gave a settled structure with those electrons localised in the gap. A DX centre isn't ruled out.", "These further numbers aren't settled. A state at a charge of 0 isn't counted, since some of the charge is in a band. If it is counted, then by DD-RSH-CAM's own states, at +1 and 0, (+1/0) lies 0.21 eV below the conduction-band bottom. The energy of so spread an electron depends on the cell. At its one k-point, the perfect crystal's lowest empty level lies 0.40 eV above the conduction-band bottom, and the electron gains up to 0.32 eV by exchange with itself."], "on_the_method": {"known_error": "This sort of defect wasn't checked systematically, but donors' levels deeper than 0.1 eV were 0.4 eV from measured ones on average, and anion vacancies' 0.2 eV."}}, "run_times": {"this_property": ["Our DFT code, r²SCAN DFPT permittivity and Born charges with their ground state (22 atoms, 75 k-points, further k-points of its own for the field's response): 12 s on 16 vCPUs (AMD EPYC).", "Our DFT code, RPA@r²SCAN dielectric matrix at one q-point with its ground state (22 atoms, 4 k-points, 1,092 empty bands, 150 eV screening cutoff): 31 s on 16 vCPUs (Intel Xeon).", "Our DFT code, DD-RSH-CAM single point (22 atoms, 75 k-points): 44 s on 16 vCPUs (AMD EPYC).", "Our DFT code, DD-RSH-CAM's screened stand-in single point with band energies (22 atoms, 75 k-points, bands at 4 k-points): 86 s on 16 vCPUs (AMD EPYC).", "Our DFT code, r²SCAN single point (22 atoms, 75 k-points): 12 s on 4 vCPUs (AMD EPYC).", "Our DFT code, HSE06 single point with band energies (22 atoms, 75 k-points, bands at 4 k-points): 1.8 min on 16 vCPUs (AMD EPYC).", "Our DFT code, r²SCAN single point with band energies (22 atoms, 75 k-points, bands at 4 k-points): 11 s on 4 vCPUs (AMD EPYC).", "Our DFT code, r²SCAN DFPT Γ-point phonons, permittivity and Born charges with their ground state (22 atoms, 75 k-points, further k-points of its own for the field's response): 39 s on 16 vCPUs (AMD EPYC).", "pydefect, finite-size charge corrections, 10 runs: 2 to 3 s each on 4 vCPUs (AMD EPYC), summing to 23 s.", "Its runs, timed or not, include those on the perfect crystal, and the semilocal search for the defect's structures."]}}